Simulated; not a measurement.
{"formula": "RuSb2", "space_group": "Pnnm", "property": "sound speeds, the Debye temperature, and rough estimates of the thermal conductivity", "method": {"name": "Christoffel's equation for sound, starting from the crystal as relaxed in SCAN", "program": "VASP 6.6.1", "run_in": "SCAN", "by_quantity": ["Debye temperature, longitudinal speed of sound, transverse speed of sound: SCAN, from the elastic constants"], "in_general": "The elastic constants, from strained cells in the ground state's own method, give the speeds and the Debye temperature. Cahill's model gives the conductivity of a glass, and Slack's formula a rough one for the crystal, with no scattering calculated and the anharmonicity guessed from Poisson's ratio. In our test on 51 measured crystals, with r²SCAN's elastic constants, Slack's was typically off by a factor of 2.6, either way. The ground state's own program gives the stresses. Our own scripts fit the elastic constants to them, and apply the published formulas."}, "values": {"longitudinal_sound_speed_of_a_polycrystal_in_km/s": 5.22, "shear_sound_speed_of_a_polycrystal_in_km/s": 3.1, "Debye_mean_of_the_sound_speeds_in_km/s": 3.39, "highest_sound_speed_in_any_direction_in_km/s": 5.94, "lowest_sound_speed_in_any_direction_in_km/s": 2.34, "acoustic_impedance_of_a_polycrystal_in_MRayl": 47.0, "Debye_temperature_from_the_elastic_constants_in_K": 364, "least_lattice_thermal_conductivity_at_300_K_by_Cahill's_model_in_W/(m_K)": 0.76, "lattice_thermal_conductivity_at_300_K_by_Slack's_formula_in_W/(m_K)": 25.9}, "structure": {"cell": {"a": 5.943, "b": 6.674, "c": 3.203}, "sites": [["Ru", "2a", 0, 0, 0], ["Sb", "4g", 0.1836, 0.3576, 0]], "relaxed_in": "SCAN", "starting_structure": "a measured one from the Crystallography Open Database"}, "notes_on_the_results": {"notes": ["Sound, from the elastic constants by VASP's SCAN: in a polycrystal 5.22 km/s lengthwise and 3.10 in shear, from a bulk modulus of 130 GPa, a shear modulus of 86.6 GPa and a density of 9.01 g/cm³. Its acoustic impedance is 47.0 MRayl.", "The three waves' speeds in km/s are 5.41, 3.76 and 3.26 along a; 5.82, 3.76 and 2.34 along b; 4.75, 3.26 and 2.34 along c. Over all directions they range from 2.34 to 5.94.", "Debye temperature: 364 K, from a mean speed of 3.39 km/s, which is over the single crystal's directions and weights the slowest waves most.", "Cahill's model gives 0.76 W/(m K) at 300 K for the conductivity that its lattice would have as a glass, which is roughly the least that it could have.", "Slack's formula gives 26 W/(m K) at 300 K, for 6 atoms in the primitive cell and a Grüneisen parameter of 1.40, which is only guessed from Poisson's ratio, 0.23. No scattering of phonons was calculated."]}, "run_times": {"this_calculation": ["The learned potential PET-OMat, finite-difference Hessian to precondition DFT's relaxation, 6 runs (6 atoms): 7 to 8 s each on 4 vCPUs (AMD EPYC), summing to 45 s.", "VASP, SCAN relaxation in a fixed cell for the elastic constants, 6 runs (6 atoms, 2,520 k-points): from 25 min to 43 min (both of those: 4 steps) on 32 vCPUs, summing to 3.2 h.", "Together these used 102 vCPU-hours."]}}